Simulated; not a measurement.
{"material": "amorphous La₆₉Hf₂₆Zr₅ oxide", "nominal_atomic_percent": {"Hf": 9.79, "La": 25.99, "O": 62.34, "Zr": 1.88}, "how_its_cells_were_made": "The learned potential PET-MAD-S 1.6 cooled 6 melts of about 100 atoms (starting temperature 4400 to 4500 K) at 96 to 99 K/ps, with its pressure corrected to DFT's, to 45% of their starting temperature, and then to 300 K in a few ps. VASP, in r²SCAN+rVV10 without spin, then relaxed each glass's atoms and volume at 0 K. Springs kept the hot anions from pairing. So fast a quench leaves more disorder than a real glass has, and the composition may really crystallise or unmix.", "cell": "Number 6 of 6. One cell's values scatter about the glass's.", "atoms_in_the_cell": {"Hf": 10, "La": 26, "O": 61, "Zr": 1}, "structure": {"method": "A learned potential's quench, last relaxed in r²SCAN+rVV10 by our DFT code.", "cubic_cell_side_angstrom": 11.516, "positions_angstrom": {"Hf": [[9.47, 7.33, 5.89], [0.14, 8.5, 8.16], [7.9, 8.07, 3.06], [9.78, 8.96, 0.03], [7.94, 2.9, 10.35], [1.61, 8.1, 1.56], [0.56, 0.4, 6.68], [9.22, 10.53, 5.96], [2.02, 2.28, 1.74], [7.47, 5.76, 7.85]], "La": [[7.57, 0.01, 2.22], [6.87, 1.33, 6.45], [5.17, 0.83, 10.94], [9.57, 0.21, 9.27], [7.07, 9.07, 9.09], [10.33, 2.59, 1.07], [6.1, 8.92, 5.69], [4.95, 8.79, 1.1], [1.5, 2.51, 9.72], [3.15, 5.19, 0.54], [1.49, 10.62, 10.66], [10.71, 5.43, 10.67], [1.5, 5.48, 7.57], [3.92, 7.62, 9.4], [1.83, 8.39, 5.34], [4.08, 10.99, 3.65], [6.87, 5.79, 11.48], [2.45, 2.85, 5.05], [3.82, 11.2, 7.6], [0.1, 10.82, 2.69], [7.88, 4.63, 4.2], [4.71, 3.72, 8.46], [9.87, 3.28, 7.56], [4.32, 6.03, 3.95], [10.08, 1.85, 4.39], [0.28, 5.61, 3.35]], "O": [[7.74, 7.61, 7.09], [2.35, 9.9, 2.53], [2.15, 7.72, 7.79], [5.28, 4.82, 1.93], [0.13, 9.39, 0.82], [0.02, 6.83, 9.17], [9.97, 9.04, 7.19], [9.96, 0.69, 6.93], [8.57, 8.93, 4.89], [5.24, 11.24, 5.66], [1.03, 0.8, 0.63], [11.43, 7.17, 6.32], [4.77, 3.7, 4.41], [6.05, 3.56, 10.42], [5.02, 9.13, 7.8], [10.05, 2.26, 10.29], [2.22, 4.12, 2.72], [9.12, 9.33, 1.94], [2.64, 8.66, 11.3], [5.37, 9.78, 10.55], [9.79, 0.72, 2.21], [5.23, 1.41, 8.18], [1.27, 10.09, 7.4], [3.08, 5.24, 9.53], [6.94, 7.52, 1.43], [0.1, 4.12, 8.84], [3.1, 0.56, 9.81], [0.43, 0.77, 8.7], [8.49, 10.14, 10.69], [10.99, 9.6, 9.78], [0.63, 7.94, 3.37], [8.44, 2.94, 5.62], [3.26, 7.09, 2.14], [4.74, 6.77, 11.38], [2.13, 5.77, 5.13], [8.06, 2.02, 8.5], [5.21, 11.44, 1.56], [7.72, 10.69, 7.36], [8.57, 4.71, 9.17], [2.68, 3.29, 7.46], [0.25, 2.43, 6.04], [2.4, 0.53, 5.8], [9.35, 6.66, 3.91], [9.05, 5.43, 6.45], [6.35, 6.7, 9.24], [10.02, 3.91, 3.21], [6.43, 9.52, 3.22], [0.98, 3.52, 0.33], [7.53, 1.26, 11.41], [4.01, 8.42, 4.8], [3.8, 2.63, 0.7], [9.14, 7.2, 11.04], [6.92, 2.32, 2.92], [8.26, 0.19, 4.65], [11.16, 10.87, 5.09], [0.73, 1.7, 3.2], [6.63, 6.79, 4.27], [0.73, 6.34, 1.03], [6.15, 4.68, 6.95], [8.69, 4.14, 0.32], [3.48, 1.65, 3.15]], "Zr": [[5.09, 2.93, 2.58]]}}, "density": {"method": "The volume that VASP's r²SCAN+rVV10 gave after the learned potential's quench.", "known_error": "It was 4% from the measured density (root mean square) in 45 oxide glasses and dense films.", "g_per_cm3": 7.03}, "thermal_conductivity": {"method": "Calculated by the harmonic theory of Allen and Feldman, in r²SCAN+rVV10 without spin, by our plane-wave PAW DFT code. That relaxed the cell's atoms again at its volume, to 0.003 eV/Å, and found its force constants by perturbation theory, at 500 eV and Γ. They were interpolated to 4×4×4 wavevectors, with the long-ranged forces of the Born charges. A mode's diffusivity sums its couplings to the others by the heat flux, and we gave that sum's delta function a Gaussian's standard deviation of 0.88 meV, which is four spacings of the lower half of the modes. The modes have Bose–Einstein statistics, and the structure is frozen at every temperature. Anharmonicity, the long free paths of sound waves, any electrons' heat and a film's interfaces are left out.", "known_error": "It usually reads low, and it failed its check on films. For about 55 bulk oxide glasses at room temperature, it gave a median 0.8 of the measured value, and 0.65 to 1.1 for eight in ten. About a quarter of those were measured as diffusivities, which we multiplied by our own heat capacities. For 19 oxide and nitride films the median was 0.8 too, but that range was 0.5 to 1.6, and it predicted the changes between one laboratory's films no better than assuming none. In–Zn and In–Ga–Zn oxides read 0.45 to 0.75, and no oxide of Hf or Zr could be checked. Other temperatures are nearly unchecked, and the cold values can be much lower still, as Si₃N₄'s was at 100 K.", "at_300_k_w_per_m_k": 0.769, "along_x_y_and_z_at_300_k_w_per_m_k": [0.772, 0.788, 0.748], "by_temperature_w_per_m_k": {"100 K": 0.43, "150 K": 0.57, "200 K": 0.665, "250 K": 0.727, "300 K": 0.769, "400 K": 0.819, "500 K": 0.845, "600 K": 0.86}}, "dielectric_response": {"method": "Perturbation theory in r²SCAN+rVV10 by our DFT code, on a shifted 2×2×2 mesh, with the ions' part from the harmonic modes at Γ. One soft mode can dominate that part in a cell.", "known_error": "These weren't themselves checked against measurements. In 356 oxide cells both constants were a median 2% above those of a method in VASP, whose static constant erred by about 25% against measured oxides. That one was 1.6 to 1.8 times too high for five of nine films with much La or Zr, and only 0.4 to 0.6 of the four highest measured constants, those of Nb₂O₅, SrTa₂O₆, LaLuO₃ and a bismuth borate.", "electronic_dielectric_constant": 4.3, "static_dielectric_constant": 26.5, "mean_born_charges_e": {"Hf": 4.69, "La": 4.14, "O": -2.6, "Zr": 4.18}}, "run_times": ["r²SCAN+rVV10 relaxation, perturbation theory with a field and Allen–Feldman sums in our DFT code (98 atoms): 685 s on 16 vCPUs (AMD EPYC)."]}